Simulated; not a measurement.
{"formula": "Y2MgS3", "space_group": "I4/mmm", "property": "Bader charges", "method": {"name": "r²SCAN, with Bader's analysis of the density", "program": "our DFT code", "known_error": "In our tests on over 100 crystals, our DFT code's and VASP's mean charges of an element differed by 0.01 e in the median, and by about 0.3 e at most, in perchlorates, where our DFT code's match a calculation with all the electrons."}, "notes": ["Sites are numbered by element in the order of the structure's list, and are given only where an element's atoms differ by 0.05 e or more.", "A Bader charge is not an oxidation state: in a salt it's usually smaller, and in an alloy it also counts how the atoms share the space.", "Our own script averages the atoms' charges, and gives any maximum of the density on a bond between two like atoms of a non-metal or metalloid to those atoms.", "Electrons between the atoms, as in an electride, count as an atom's unless the density has a maximum there."], "caution": "The crystal's structure or ground state is in some doubt; see the notes after the results.", "values": {"mean_charges_e": {"Y": 1.7, "Mg": 1.71, "S": -1.71}, "charges_of_unlike_sites_e": {"S1": -1.64, "S2": -1.74}, "mean_basin_volumes_Å3": {"Y": 15.2, "Mg": 6.0, "S": 28.2}}, "structure": {"cell": {"a": 3.835, "c": 16.479}, "sites": [["Y", "4e", 0, 0, 0.3266], ["Mg", "2a", 0, 0, 0], ["S", "2b", 0, 0, 0.5], ["S", "4e", 0, 0, 0.1564]], "relaxed_in": "r²SCAN", "starting_structure": "a calculated one from the Alexandria database"}, "ground_state": {"method": "r²SCAN", "program": "our DFT code", "energy_above_hull_meV_per_atom": 53, "magnetic_order": "none"}, "notes_on_the_results": {"notes": ["The remaining notes are on the crystal's structure and ground state.", "Another structure of this formula, one from OQMD in space group P-3m1, lies 13 meV per atom below the crystal."]}, "run_times": {"this_property": ["Our DFT code, r²SCAN single point with Bader charges (6 atoms, 800 k-points): 21 s on 4 vCPUs (Intel Xeon)."]}}